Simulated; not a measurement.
{"formula": "CsCr(SeO4)2", "space_group": "P-3", "property": "magnetic ordering temperature, exchange couplings and magnons", "method": {"name": "r²SCAN fit to collinear orders' energies, with a classical Monte Carlo", "program": "The DFT code and UppASD 6.0.2", "known_error": "On insulators in our tests, it came within a quarter of the measured ordering temperature for 8 of 17, and was mostly too high."}, "notes": ["These values belong to the calculated collinear order, which may well not be the real one, and another order would have others.", "The couplings are from the energies of collinear orders, with the relaxed crystal held. 6 runs were made, in cells of up to 24 atoms. The k-meshes have 24 to 36 points.", "The model leaves out anisotropy, which can hold a collinear order against a small gain.", "The Curie–Weiss temperature is much rougher than an ordering temperature, and can have the wrong sign where couplings compete.", "A coupling's neighbours are the number of such pairs that an atom of its first site has, on average.", "With the same couplings, quantum spins S would have mean-field and Curie–Weiss temperatures (S + 1)/S times as large as these classical ones.", "For Cr, Mn, Fe and Ni, r²SCAN's couplings are about 1.2 to 2.2 times too strong (judging by Alaei et al., arXiv:2504.15764). Classical spins order too low, which partly hides that in the temperature.", "The remaining notes are on the crystal's structure and ground state.", "r²SCAN can choose the wrong magnetic order, or give one to a crystal that really has none."], "caution": "Some of these results are doubtful; see the notes after them.", "values": {"neel_temperature_K": null, "mean_field_temperature_K": null, "curie_weiss_temperature_K": -3.6, "model_keeps_the_order": false, "magnon_bandwidth_meV": null, "mean_spins_with_what_they_induce_μB": {"Cr": 3.0}, "chief_couplings": [{"pair": "Cr–Cr", "distance_Å": 4.99, "neighbours": 6, "spins": "67% opposed", "J_meV": -0.16}]}, "structure": {"cell": {"a": 4.991, "c": 9.086}, "sites": [["Cs", "1a", 0, 0, 0], ["Cr", "1b", 0, 0, 0.5], ["Se", "2d", "1/3", "2/3", 0.3137], ["O", "2d", "1/3", "2/3", 0.1356], ["O", "6g", 0.0369, 0.3349, 0.3709]], "relaxed_in": "r²SCAN", "starting_structure": "a calculated one, made by putting other elements into a structure from the Materials Project or the Crystallography Open Database and relaxing it with the learned potential PET-OMat"}, "ground_state": {"method": "r²SCAN", "program": "dft", "energy_above_hull_meV_per_atom": 0, "magnetic_order": "antiferromagnetic"}, "notes_on_the_results": {"notes": ["They are fitted to E = −Σ J e·e over pairs of unit vectors, so a positive J favours parallel spins. There are 2 couplings, out to 9.1 Å, which take in those of longer bonds. Of the couplings, 1 is too small to tell from none, and taken as none. The fit has no separate term for one bond within that reach, at 8.64 Å, so its coupling is either missing or taken in by others. The fit misses the energies by 0.00 meV per spin, where those energies span 0.63 meV per spin.", "All of one atom's couplings add up to: Cr +0.31 meV. In such a sum each counts as positive where it favours this order. In the model, parallel spins lie 0.63 meV per spin above this order, with the structure held.", "Cooled in UppASD, the model ends in a spiral or canted state, 0.08 meV per spin below this order. That gain is 33.3% of the cooled state's energy. In that state the Cr–Cr pairs at 4.99 Å that are parallel in this order have a mean cosine of −0.50, and the Cr–Cr pairs at 4.99 Å that are opposed in this order have a mean cosine of −0.50.", "In a classical Monte Carlo (UppASD) the cooled state orders at 0.56 K, against 1.8 K in mean field. Since that state isn't the collinear order that was calculated, neither of its temperatures is given as a value. In one direction its order has next to no stiffness, since its layers or chains are hardly coupled or since couplings cancel, and a lone layer or chain of such spins never quite orders. So the Monte Carlo's figure is only an estimate: the temperature at which the order spreads across the finite sample that was simulated, or across one of its layers. Whether and where the real crystal orders would depend on its anisotropy and on quantum fluctuations, which are left out.", "The remaining notes are on the crystal's structure and ground state.", "Without a U, the gap in r²SCAN of a compound with moments on an open d shell can be several times too narrow."]}, "run_times": {"this_property": ["r²SCAN single point, 4 runs (24 atoms, spin-polarised): from 5 s to 14 s (both of those: 24 k-points) on 16 vCPUs, summing to 38 s.", "r²SCAN single point, 2 runs (24 atoms, 36 k-points, spin-polarised): 11 to 15 s each on 4 vCPUs (AMD EPYC).", "UppASD, classical Heisenberg Monte Carlo temperature scan with the model's ground state (2 spins and 6 couplings per cell, supercells of some thousands of spins): 32 s on 16 vCPUs (AMD EPYC).", "Together these used 20 vCPU-minutes."]}}